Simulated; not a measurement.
{"formula": "ScNiPb", "space_group": "P-62m", "property": "optical response and colour of a metal", "method": {"name": "r²SCAN", "program": "dft", "known_error": "In our tests on 21 metals, its reflectance near 633 nm missed the measured one by 4 percentage points in the median, but by 19 to 28 in copper, TiN and AuAl₂, and in an earlier test by 38 in VN."}, "notes": ["The spectrum is that of independent particles, without local fields or spin–orbit coupling. The free electrons' damping isn't calculated, but taken as 0.1 eV. The transitions between bands are smeared by 0.1 eV, and their lifetimes, which would smooth peaks and dips, are left out.", "A reflectance is a flat surface's at normal incidence, and the colour is that of its mirror reflection in daylight. They and ε are means over polarisations. The film is free-standing and has that mean ε, and the sunlight is AM1.5G. The sphere is far smaller than the wavelength, and a value for a range is a mean over photon energy. The dip is the lowest clear local minimum from 390 to 750 nm, and its place is only rough.", "The lowest plasmon is taken as the first energy at which ε₁ rises through zero with an ε₂ under 2, or under 5 if that zero is sharp. The strongest peak of energy loss can lie far higher. Over 8 eV ε₁ often grazes zero, so the plasmon can be many eV wide, and another zero could have counted. Its energy hasn't been tested against measurement."], "caution": "Some of these results are doubtful; see the notes after them.", "structure": {"cell": {"a": 7.336, "c": 3.566}, "sites": [["Sc", "3f", 0.3928, 0, 0], ["Ni", "1a", 0, 0, 0], ["Ni", "2d", "1/3", "2/3", 0.5], ["Pb", "3g", 0.7252, 0, 0.5]], "relaxed_in": "r²SCAN", "starting_structure": "a calculated one from the Open Quantum Materials Database"}, "values": {"unscreened_plasma_energy_of_free_electrons_eV": 2.99, "least_unscreened_plasma_energy_over_polarisations_eV": 1.1, "polarisation_of_plasmon_and_onset": "along c", "lowest_plasmon_eV": 14.05, "interband_onset_eV": null, "reflectance_percent": {"450 nm": 55, "550 nm": 52, "633 nm": 50, "650 nm": 51}, "permittivity_at_633_nm": {"ε1": 5.3, "ε2": 21}, "dip_in_reflectance": {"wavelength_nm": 610, "reflectance_percent": 48}, "interband_ε2": {"0.5 eV": 4.1, "0.75 eV": 23, "1 eV": 38, "1.25 eV": 26, "1.5 eV": 29, "2 eV": 20, "3 eV": 20, "5 eV": 8.5}, "colour_CIELAB": {"L*": 77, "a*": -1, "b*": -4, "C*": 4}, "sunlight_absorbed_by_an_opaque_piece_percent": 43, "daylight_through_a_10_nm_film_percent": 20, "width_of_hyperbolic_range_eV": 0.28, "absorption_of_a_small_sphere_in_water_um2_per_um3": {"400 to 700 nm": 11, "700 to 1350 nm": 3.6}, "mean_interband_ε2_from_800_to_2500_nm": 26}, "ground_state": {"method": "r²SCAN", "program": "dft", "energy_above_hull_meV_per_atom": 23, "magnetic_order": "none"}, "notes_on_the_results": {"notes": ["The free electrons' plasma energy is 2.99 eV (1.1 across c and 4.9 along c). The plasmon is given for light polarised along c, where the crystal conducts best. That polarisation's ε₁ first rises through zero at 0.63 eV, but with an ε₂ of 14 that is too damped to count as a plasmon. The lowest zero that is sharp, or has little loss, is the plasmon at 14.05 eV.", "Up to 8 eV, the mean ε₂ of the transitions between bands has local peaks of 40 at 1.0 eV and 34 at 1.6 eV. For light polarised along c, the ε₂ of the transitions between bands is already over 1 at 0.3 eV, the lowest energy that is looked at, so no onset is given. A clear window, in which it stays under 1 just above the plasmon, is looked for only where the plasmon lies under 5 eV.", "At 633 nm, by axis, ε is 6.6 + 26i across c and 2.7 + 11i along c. Depending on the polarisation, it reflects 54% across c and 40% along c, a contrast of 15 points by the unrounded values.", "Between 0.5 and 5 eV, a small sphere of it in water absorbs with its most prominent peak at 1.88 eV, where its cross-section for each volume is 9.8 μm² per μm³ and ε is 0.45 + 11i for the polarisation that absorbs most. By 5 eV that cross-section has risen further, to 64. The sphere's plasmon needs ε₁ near −3.5 and a small ε₂.", "From 0.3 eV, the lowest energy that is looked at, to 0.58 eV the crystal is hyperbolic: ε₁ is negative for one polarisation and positive for another, and in both larger in size than ε₂. The loss matters least at 0.46 eV, where ε is 26 + 8.9i across c and −66 + 25i along c. Its upper end is set by the negative ε₁, and just beyond it ε is −14 + 14i along c.", "Its free electrons move almost only along one direction. Such a metal often opens a gap by a Peierls distortion, which needs a larger cell or less symmetry than the relaxation allows."]}, "run_times": {"this_property": ["r²SCAN single point with independent-particle optics (9 atoms, 432 k-points, 145 bands, k·p interpolation between the k-points): 1.7 min on 4 vCPUs (Intel Xeon)."]}}